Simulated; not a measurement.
{"material": "Hf0.5Zr0.5O2 with La on 3.12% of the cation sites and H on 1.56% of the anion sites, stress-free", "wanted": "its permittivity, stiffness and piezoelectric constants", "series": ["Hf0.5Zr0.5O2 with 1 La on cation sites and 1 X on anion sites, in a cell of 32 formula units, stress-free: the element X changes", "Hf0.5Zr0.5O2 with 1 X on cation sites and 1 H on anion sites, in a cell of 32 formula units, stress-free: the element X changes", "Fluorite oxides with 1 La on cation sites and 1 H on anion sites, in a cell of 32 formula units, stress-free: the host changes", "Hf0.5Zr0.5O2 with n La on cation sites and n H on anion sites, in a cell of 32 formula units, stress-free: the number n changes"], "method": "Plane-wave PAW DFT in our DFT code, at 0 K, in a neutral periodic cell of 32 formula units, Zr16Hf15LaO63H, with a smooth cutoff centred at 570 eV (510 in HSE06). Structures were searched with the learned potential PET-MAD, and relaxed on the forces of r²SCAN+rVV10. The cations are in one fixed quasi-random arrangement. Vacancies and guest anions are on the lowest sites that a search of each stress-free phase found. The search for the tetragonal phase leans against forms in which Hf and Zr lose their eighth bond, so such a form can lie lower. The cell's edges are relaxed and its angles held, but for the monoclinic one. Values in r²SCAN, PBEsol, LDA and HSE06 are each relaxed again in that functional, on its own lattice. Gaps are between the last filled and the first empty level on four k-points that include Γ, after a search for lower electronic states. Optical permittivities and Born charges are by perturbation theory, on k-points that our DFT code refines. The ions' harmonic response, the stiffness and the Berry phases are by finite differences on the k-point (¼, ¼, ¼), and in HSE06 on those four points.", "definitions": "Permittivities are relative and at fixed strain, stiffnesses are at fixed field, and piezoelectric constants are the proper ones. All are those of one domain, with no part from moving walls, hopping defects or a change of phase. Axes 1, 2 and 3 are x, y and z, which lie along or near each cell's a, b and c. In the polar phase a is the long axis, and c points along the polarisation as counted from the fluorite structure. The tetragonal phase has a cell like the fluorite's, and its fourfold axis is that of its largest shift, which is usually a. d33f is along c, with the plane across it clamped. A mean is a third of the trace. The effective polar frequency is that at which one vibration with all the Born charges' strength would give the ions' part of the permittivity. The shifts are means along axis 3, for a field or a strain along it, and linearity is tested only there. Coordinations are Hoppe's effective ones.", "known_errors": ["Mean errors of r²SCAN+rVV10 against measurements at room temperature, with marks that were set beforehand: monoclinic and polar fluorites' static permittivity, 17% on 4 values (mark 25%); bulk yttria-stabilised zirconia's static permittivity, 21% on 4 values (mark 20%) and 44% on 1 change with doping, which misses; doped tetragonal and cubic films' static permittivity, 41% on 6 values (mark 25%), which misses; yttria-stabilised zirconia's optical permittivity, 9% on 1 value (mark 10%).", "For HfO2 and its alloys alone, the sizes were off by these amounts: static permittivity −31 to +145% (8 values).", "For ZrO2 and its alloys alone, the sizes were off by these amounts: static permittivity −11 to +27% (6 values); optical permittivity +9% (1 value).", "Laboratories differ by up to about half on these permittivities. Stiffnesses, piezoelectric constants, strained films and uncompensated vacancies weren't checked against measurements.", "Against denser k-meshes, in one or two doped cells, the semilocal permittivities, stiffnesses and e33 moved by 0.2% at most, and the shears' e by under 2%, but the one k-point splits tetragonal HfO2's two equal principal values by up to 6%.", "In 16 polar cells VASP, along our DFT code's patterns of shifts, differed on average by 2.9% in the ions' part of ε33, 3.7% in e33 and 0.6% in C33.", "In 3 doped hafnias, the standard deviation between two or three quasi-random arrangements was 0 to 2% in the monoclinic phase's mean static permittivity, 1 to 5% in the polar one's, 18 to 39% in the tetragonal one's and 7 to 43% in e33.", "In 5 doped zirconias, the standard deviation between two or three quasi-random arrangements was 0 to 1% in the monoclinic phase's mean static permittivity, 1 to 10% in the polar one's, 2 to 7% in the tetragonal one's and 3 to 32% in e33."], "phases": {"polar orthorhombic (Pca2₁)": {"mean_static_permittivity": {"r²SCAN+rVV10": 23.1, "r²SCAN": 23.9, "PBEsol": 24.5, "LDA": 23.0, "HSE06": 23.0}, "static_permittivity_11_22_33": {"r²SCAN+rVV10": [20.2, 24.8, 24.5], "r²SCAN": [20.7, 25.9, 25.3], "PBEsol": [21.4, 26.8, 25.3], "LDA": [20.2, 25.0, 23.7], "HSE06": [19.9, 24.7, 24.3]}, "mean_optical_permittivity": {"r²SCAN+rVV10": 4.9, "r²SCAN": 4.88, "PBEsol": 5.34, "LDA": 5.34, "HSE06": 4.56}, "e33_C_per_m2": {"r²SCAN+rVV10": -1.55, "r²SCAN": -1.39, "PBEsol": -1.46, "LDA": -1.64, "HSE06": -1.35}, "e31_C_per_m2": {"r²SCAN+rVV10": -1.63, "r²SCAN": -1.91, "PBEsol": -1.55, "LDA": -1.24, "HSE06": -1.95}, "e32_C_per_m2": {"r²SCAN+rVV10": -1.64, "r²SCAN": -1.64, "PBEsol": -1.55, "LDA": -1.51, "HSE06": -1.56}, "e15_C_per_m2": {"r²SCAN+rVV10": -0.25, "r²SCAN": -0.31, "PBEsol": -0.25, "LDA": -0.17, "HSE06": -0.33}, "e24_C_per_m2": {"r²SCAN+rVV10": 0.64, "r²SCAN": 0.63, "PBEsol": 0.69, "LDA": 0.7, "HSE06": 0.54}, "d33_pm_per_V": {"r²SCAN+rVV10": -2.5, "r²SCAN": -1.9, "PBEsol": -2.4, "LDA": -3.2, "HSE06": -1.7}, "d31_pm_per_V": {"r²SCAN+rVV10": -2.6, "r²SCAN": -4.0, "PBEsol": -2.6, "LDA": -1.1, "HSE06": -4.4}, "d32_pm_per_V": {"r²SCAN+rVV10": -2.4, "r²SCAN": -2.2, "PBEsol": -2.3, "LDA": -2.3, "HSE06": -1.9}, "d15_pm_per_V": {"r²SCAN+rVV10": -2.8, "r²SCAN": -3.7, "PBEsol": -2.9, "LDA": -1.8, "HSE06": -4.0}, "d24_pm_per_V": {"r²SCAN+rVV10": 7.0, "r²SCAN": 7.1, "PBEsol": 8.1, "LDA": 7.8, "HSE06": 5.9}, "d33f_pm_per_V": {"r²SCAN+rVV10": -4.13, "r²SCAN": -3.69, "PBEsol": -4.02, "LDA": -4.39, "HSE06": -3.47}, "C11_C22_C33_GPa": {"r²SCAN+rVV10": [376, 391, 377], "r²SCAN": [353, 390, 381], "PBEsol": [363, 376, 365], "LDA": [399, 394, 376], "HSE06": [349, 401, 392]}, "C23_C13_C12_GPa": {"r²SCAN+rVV10": [129, 112, 148], "r²SCAN": [128, 104, 137], "PBEsol": [127, 113, 146], "LDA": [135, 129, 165], "HSE06": [131, 101, 136]}, "C44_C55_C66_GPa": {"r²SCAN+rVV10": [91, 90, 127], "r²SCAN": [89, 84, 122], "PBEsol": [85, 84, 120], "LDA": [90, 93, 130], "HSE06": [93, 83, 122]}, "Hill_bulk_and_shear_moduli_GPa": {"r²SCAN+rVV10": [213, 110], "r²SCAN": [206, 107], "PBEsol": [208, 104], "LDA": [225, 110], "HSE06": [208, 109]}, "gap_eV": {"r²SCAN+rVV10": 4.5, "r²SCAN": 4.51, "PBEsol": 3.96, "LDA": 3.96, "HSE06": 5.67}, "lattice_constants_A": {"r²SCAN+rVV10": [5.262, 5.057, 5.082], "r²SCAN": [5.279, 5.069, 5.097], "PBEsol": [5.253, 5.052, 5.075], "LDA": [5.207, 5.015, 5.033], "HSE06": [5.269, 5.063, 5.091]}, "what_explains_them_in_r²SCAN+rVV10": {"volume_per_cation_site_A3": 33.81, "density_g_per_cm3": 8.111, "by_element": {"La": {"coordination": 7.0, "bond_A": 2.361, "bader_charge_e": 2.12, "mean_born_charge_e": 4.18, "shift_against_O_pm_per_MV_per_cm": 0.97, "shift_against_O_pm_per_percent_of_strain": -2.29}, "Hf": {"coordination": 6.8, "bond_A": 2.133, "bader_charge_e": 2.73, "mean_born_charge_e": 5.24, "shift_against_O_pm_per_MV_per_cm": 0.77, "shift_against_O_pm_per_percent_of_strain": -1.06}, "Zr": {"coordination": 6.7, "bond_A": 2.144, "bader_charge_e": 2.69, "mean_born_charge_e": 5.31, "shift_against_O_pm_per_MV_per_cm": 0.82, "shift_against_O_pm_per_percent_of_strain": -1.11}, "O": {"coordination": 3.4, "bond_A": 2.141, "bader_charge_e": -1.36, "mean_born_charge_e": -2.65}, "H": {"coordination": 2.9, "bond_A": 2.094, "bader_charge_e": -0.62, "mean_born_charge_e": -0.94, "shift_against_O_pm_per_MV_per_cm": -0.37, "shift_against_O_pm_per_percent_of_strain": 1.45}}, "largest_shear_stress_that_the_held_shape_leaves_GPa": 0.5, "anions'_mean_polar_shift_A": 0.283, "vacancies'_and_guest_anions'_sites": [{"what": "H", "bonded_sites": ["Hf", "La", "Zr"], "nearest_dopant_A": 2.0}], "effective_polar_frequency_per_cm": 309, "ions'_part_of_the_permittivity_33": {"linear": 19.6, "between fields of ±1 MV/cm": 19.6}, "with_the_ions_clamped": {"e33_C_per_m2": 0.62, "C33_GPa": 428}, "ions'_part_of_e33_C_per_m2": {"linear": -2.17, "between strains of ±0.5%": -2.17}}}, "tetragonal (P4₂/nmc)": {"mean_static_permittivity": {"r²SCAN+rVV10": 57.2, "r²SCAN": 72.7, "PBEsol": 62.6, "LDA": 54.5, "HSE06": 62.5}, "static_permittivity's_principal_values": {"r²SCAN+rVV10": [18.8, 68.9, 84.0], "r²SCAN": [18.7, 85.4, 114.0], "PBEsol": [20.1, 74.1, 93.6], "LDA": [20.5, 57.9, 85.1], "HSE06": [18.9, 75.0, 93.7]}, "mean_optical_permittivity": {"r²SCAN+rVV10": 4.93, "r²SCAN": 4.9, "PBEsol": 5.38, "LDA": 5.41, "HSE06": 4.59}, "Hill_bulk_and_shear_moduli_GPa": {"r²SCAN+rVV10": [193, 64]}, "gap_eV": {"r²SCAN+rVV10": 4.61, "r²SCAN": 4.64, "PBEsol": 4.02, "LDA": 3.93, "HSE06": 5.65}, "lattice_constants_A": {"r²SCAN+rVV10": [5.202, 5.084, 5.092], "r²SCAN": [5.228, 5.095, 5.103], "PBEsol": [5.186, 5.077, 5.084], "LDA": [5.12, 5.035, 5.043], "HSE06": [5.212, 5.087, 5.093]}, "share_of_Hf_and_Zr_with_eight_bonds_of_those_that_vacancies_allow": {"r²SCAN+rVV10": 0.9, "r²SCAN": 0.87, "PBEsol": 0.9, "LDA": 0.97, "HSE06": 0.87}, "what_explains_them_in_r²SCAN+rVV10": {"volume_per_cation_site_A3": 33.67, "density_g_per_cm3": 8.146, "by_element": {"La": {"coordination": 7.6, "bond_A": 2.372, "bader_charge_e": 2.12, "mean_born_charge_e": 4.12, "shift_against_O_pm_per_MV_per_cm": 1.83}, "Hf": {"coordination": 6.5, "bond_A": 2.135, "bader_charge_e": 2.74, "mean_born_charge_e": 5.3, "shift_against_O_pm_per_MV_per_cm": 3.06}, "Zr": {"coordination": 6.6, "bond_A": 2.149, "bader_charge_e": 2.69, "mean_born_charge_e": 5.38, "shift_against_O_pm_per_MV_per_cm": 2.99}, "O": {"coordination": 3.3, "bond_A": 2.147, "bader_charge_e": -1.36, "mean_born_charge_e": -2.68}, "H": {"coordination": 2.8, "bond_A": 2.117, "bader_charge_e": -0.61, "mean_born_charge_e": -0.96, "shift_against_O_pm_per_MV_per_cm": 1.02}}, "largest_shear_stress_that_the_held_shape_leaves_GPa": 0.3, "anions'_mean_tetragonal_shift_along_a_b_c_A": [0.27, 0.01, 0.04], "vacancies'_and_guest_anions'_sites": [{"what": "H", "bonded_sites": ["Hf", "La", "Zr", "Zr"], "nearest_dopant_A": 2.1}], "effective_polar_frequency_per_cm": 183, "ions'_part_of_the_permittivity_33": {"linear": 70.3, "between fields of ±1 MV/cm": 72.1}}}, "monoclinic (P2₁/c)": {"mean_static_permittivity": {"r²SCAN+rVV10": 18.9, "r²SCAN": 19.3, "PBEsol": 19.8, "LDA": 18.8, "HSE06": 18.5}, "static_permittivity's_principal_values": {"r²SCAN+rVV10": [15.6, 19.8, 21.3], "r²SCAN": [16.0, 20.1, 21.7], "PBEsol": [16.3, 20.6, 22.4], "LDA": [15.4, 19.5, 21.4], "HSE06": [15.6, 19.1, 20.7]}, "mean_optical_permittivity": {"r²SCAN+rVV10": 4.75, "r²SCAN": 4.71, "PBEsol": 5.14, "LDA": 5.16, "HSE06": 4.4}, "Hill_bulk_and_shear_moduli_GPa": {"r²SCAN+rVV10": [173, 93]}, "gap_eV": {"r²SCAN+rVV10": 4.28, "r²SCAN": 4.29, "PBEsol": 3.73, "LDA": 3.73, "HSE06": 5.45}, "lattice_constants_A": {"r²SCAN+rVV10": [5.284, 5.128, 5.22], "r²SCAN": [5.323, 5.153, 5.216], "PBEsol": [5.293, 5.131, 5.205], "LDA": [5.236, 5.086, 5.173], "HSE06": [5.324, 5.157, 5.199]}, "what_explains_them_in_r²SCAN+rVV10": {"angles_deg": [90.0, 90.0, 98.9], "volume_per_cation_site_A3": 34.94, "density_g_per_cm3": 7.85, "by_element": {"La": {"coordination": 6.6, "bond_A": 2.33, "bader_charge_e": 2.12, "mean_born_charge_e": 4.17, "shift_against_O_pm_per_MV_per_cm": 0.63}, "Hf": {"coordination": 6.7, "bond_A": 2.127, "bader_charge_e": 2.72, "mean_born_charge_e": 5.18, "shift_against_O_pm_per_MV_per_cm": 0.54}, "Zr": {"coordination": 6.7, "bond_A": 2.141, "bader_charge_e": 2.68, "mean_born_charge_e": 5.25, "shift_against_O_pm_per_MV_per_cm": 0.55}, "O": {"coordination": 3.4, "bond_A": 2.139, "bader_charge_e": -1.35, "mean_born_charge_e": -2.62}, "H": {"coordination": 2.9, "bond_A": 2.076, "bader_charge_e": -0.62, "mean_born_charge_e": -0.94, "shift_against_O_pm_per_MV_per_cm": -0.07}}, "largest_shear_stress_that_the_held_shape_leaves_GPa": 0.5, "vacancies'_and_guest_anions'_sites": [{"what": "H", "bonded_sites": ["Hf", "La", "Zr"], "nearest_dopant_A": 2.1}], "effective_polar_frequency_per_cm": 345, "ions'_part_of_the_permittivity_33": {"linear": 14.9, "between fields of ±1 MV/cm": 14.9}}}}, "changes": {"from": "Hf0.5Zr0.5O2, stress-free", "the polar phase's mean static permittivity": {"r²SCAN+rVV10": 0.2, "r²SCAN": 0.3, "PBEsol": 0.3, "LDA": 0.3, "HSE06": 0.3, "methods_agree_on_the_sign": "too close to tell"}, "the polar phase's e33, in C/m²": {"r²SCAN+rVV10": -0.03, "r²SCAN": -0.02, "PBEsol": -0.02, "LDA": -0.03, "HSE06": 0.0, "methods_agree_on_the_sign": "too close to tell"}, "the polar phase's d33 with its plane clamped, in pm/V": {"r²SCAN+rVV10": -0.25, "r²SCAN": -0.21, "PBEsol": -0.2, "LDA": -0.23, "HSE06": -0.15, "methods_agree_on_the_sign": "yes"}, "the tetragonal phase's mean static permittivity": {"r²SCAN+rVV10": -3.0, "r²SCAN": -4.6, "PBEsol": -0.8, "LDA": 8.3, "HSE06": -0.4, "methods_agree_on_the_sign": "no"}, "the monoclinic phase's mean static permittivity": {"r²SCAN+rVV10": 0.4, "r²SCAN": 0.5, "PBEsol": 0.4, "LDA": 0.3, "HSE06": 0.4, "methods_agree_on_the_sign": "yes"}}, "r²SCAN+rVV10_structure_of_the_polar_phase": {"cell_A": [[10.525, 0.0, 0.0], [0.0, 10.115, 0.0], [0.0, 0.0, 10.164]], "fractional_positions": {"La": "0.9957 0.0035 0.9975", "Hf": "0.9832 0.9901 0.4993; 0.0156 0.7583 0.2501; 0.9818 0.4922 0.5007; 0.0146 0.2606 0.7450; 0.7339 0.7577 0.4992; 0.7312 0.2573 0.4987; 0.5162 0.7561 0.7502; 0.5164 0.7588 0.2494; 0.4855 0.4927 0.0001; 0.4841 0.4911 0.5001; 0.5152 0.2572 0.7497; 0.2666 0.9887 0.2526; 0.2364 0.7540 0.9995; 0.2331 0.7581 0.4999; 0.2397 0.2648 0.0011", "Zr": "0.0135 0.7550 0.7478; 0.9852 0.4908 0.9993; 0.0154 0.2653 0.2588; 0.7630 0.9903 0.7455; 0.7655 0.9900 0.2518; 0.7357 0.7597 0.0010; 0.7634 0.4900 0.7501; 0.7654 0.4927 0.2490; 0.7305 0.2593 0.9999; 0.4832 0.9908 0.9996; 0.4833 0.9889 0.5015; 0.5145 0.2578 0.2509; 0.2639 0.9875 0.7521; 0.2659 0.4906 0.7485; 0.2667 0.4939 0.2521; 0.2353 0.2564 0.4991", "O": "0.8623 0.8517 0.8679; 0.8824 0.8536 0.6211; 0.8682 0.8543 0.3766; 0.8768 0.8453 0.1303; 0.9335 0.5851 0.8171; 0.8167 0.5897 0.5684; 0.9349 0.5883 0.3199; 0.8148 0.5853 0.0655; 0.8657 0.3512 0.8734; 0.8819 0.3540 0.6225; 0.8651 0.3553 0.3762; 0.8875 0.3546 0.1249; 0.9251 0.0934 0.7926; 0.8118 0.0850 0.5546; 0.9389 0.0870 0.3111; 0.8060 0.0968 0.0766; 0.6136 0.8927 0.8743; 0.6314 0.8899 0.6235; 0.6156 0.8918 0.3753; 0.6319 0.8953 0.1250; 0.6816 0.6578 0.8188; 0.5675 0.6571 0.5703; 0.6849 0.6608 0.3192; 0.5668 0.6587 0.0719; 0.6129 0.3939 0.8739; 0.6321 0.3916 0.6245; 0.6159 0.3945 0.3757; 0.6329 0.3945 0.1248; 0.6779 0.1578 0.8201; 0.5654 0.1576 0.5719; 0.6815 0.1605 0.3204; 0.5579 0.1619 0.0684; 0.3682 0.8517 0.8753; 0.3818 0.8522 0.6258; 0.3661 0.8530 0.3754; 0.3863 0.8566 0.1256; 0.4337 0.5889 0.8212; 0.3172 0.5891 0.5685; 0.4357 0.5905 0.3206; 0.3186 0.5886 0.0704; 0.3660 0.3535 0.8739; 0.3848 0.3537 0.6234; 0.3664 0.3565 0.3741; 0.3850 0.3568 0.1233; 0.4272 0.0912 0.8199; 0.3145 0.0881 0.5712; 0.4323 0.0885 0.3209; 0.3039 0.0888 0.0709; 0.1259 0.8783 0.8669; 0.1313 0.8938 0.6217; 0.1164 0.8947 0.3755; 0.1442 0.8805 0.1323; 0.1814 0.6495 0.8239; 0.0682 0.6571 0.5694; 0.1835 0.6597 0.3226; 0.0666 0.6572 0.0713; 0.1166 0.3875 0.8769; 0.1328 0.3920 0.6256; 0.1167 0.3970 0.3787; 0.1366 0.3922 0.1272; 0.1691 0.1481 0.8381; 0.0660 0.1605 0.5661; 0.1838 0.1605 0.3166", "H": "0.0753 0.1869 0.0858"}}, "run_times": ["one phase's search with PET-MAD, and its r²SCAN+rVV10 relaxations in our DFT code, 6 runs (96 atoms): 374 to 3,267 s each on 8 vCPUs (AMD EPYC, Intel Xeon).", "r²SCAN+rVV10 relaxations and responses to fields and strains, for 3 phases, in our DFT code (96 atoms): 3,040 s on 16 vCPUs (AMD EPYC).", "the phases relaxed again in r²SCAN, in our DFT code, with steps from PET-MAD (96 atoms): 192 s on 8 vCPUs (AMD EPYC).", "r²SCAN relaxations and responses to fields and strains, for 3 phases, in our DFT code (96 atoms): 1,720 s on 16 vCPUs (AMD EPYC).", "the phases relaxed again in PBEsol, in our DFT code, with steps from PET-MAD (96 atoms): 303 s on 8 vCPUs (Intel Xeon).", "PBEsol relaxations and responses to fields and strains, for 3 phases, in our DFT code (96 atoms): 1,671 s on 16 vCPUs (AMD EPYC).", "the phases relaxed again in LDA, in our DFT code, with steps from PET-MAD (96 atoms): 143 s on 8 vCPUs (AMD EPYC).", "LDA relaxations and responses to fields and strains, for 3 phases, in our DFT code (96 atoms): 1,270 s on 16 vCPUs (AMD EPYC).", "HSE06 relaxations and responses to fields and strains, for 3 phases, in our DFT code (96 atoms): 475 s on one H100."]}